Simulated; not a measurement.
{"material": "amorphous Ta₀.₇Ga₀.₃O₂.₂ on Si", "family": "amorphous insulators on silicon, germanium and other cubic channels", "design": {"channel": "Si", "host": "Ta", "guest": "Ga", "share": 0.3, "nitrogen": 0}, "what": "one periodic stack of amorphous Ta₀.₇Ga₀.₃O₂.₂ and Si(001), with two interfaces", "formula": "Ga11Ta25O95Si88", "method": "A stack is periodic, with two abrupt interfaces on Si(001), and has no native oxide, interlayer, hydrogen or fixed charge. The insulator has just enough extra anions to take the electrons of the faces' cut bonds. The insulator was melted and quenched between the faces by the learned potential PET-MAD, with every mass set to 25 u, under restraints that keep the channel whole, its back bonds free of anions, the anions apart and the film unpolarised. Then r²SCAN relaxed it for up to about eight steps at one k-point, with the channel's inner planes held, and lined up the two sides by the potentials at their atoms. The insulator's edges are medians over 6 cells of the glass alone, which PET-MAD quenched and r²SCAN relaxed. They are from PBE0 with 1/ε∞ of exact exchange, in one snapshot of PET-MAD's zero-point and 300 K vibrations. The channel's edges are HSE06's at r²SCAN's lattice, with the valence edge raised as spin–orbit coupling raises r²SCAN's. The code is our DFT code, but for the channel's lattice and spin–orbit shift and the glass's ε∞, which are VASP's.", "check_against_measurements": {"summary": "This method failed its check, against internal photoemission from one group on 12 channels and photoemission from seven groups on silicon. Between channels, a change in the insulator's conduction edge over the channel's valence edge was 0.68 eV off (root mean square), where 0.5 was allowed and predicting no change gives 0.70. A change of insulator was 0.69 eV off for electrons, against 0.64, and 0.87 for holes, against 0.92. Without silica, both were about twice as far off as predicting no change. Against internal photoemission, the conduction edges of insulators other than silica lay 0.5 eV too low on silicon, on average, and 0.5 eV too high on germanium. Barriers for holes were 0.7 eV too high on average, and Al₂O₃'s and HfO₂'s on silicon 0.9 to 2.3 eV too high. Nine of the alloy channels weren't compared, SiGe among them. The channel's gap, which the barrier for electrons subtracts, is unchecked, as are the density, the permittivity and the bonds.", "properties": {}}, "caveats": ["The potential feels no long-range field, and it sets where the ions near the interface end up, and so the interface's dipole. Melting eight pairs again in r²SCAN moved their mean barriers by up to 0.7 eV, and the standard errors leave that out.", "A stack has a gap if r²SCAN gives it over 0.3 eV at its one k-point. The others are averaged in, and the mean is unsound if they are the majority.", "By our own rule, a cell is partly crystallised if its cations' strongest Bragg peak is over half a perfect crystal's. Glassy ones have 0.15 to 0.4 of it, and some lie between.", "The hybrid's gaps of these glasses can miss those of real films by about 2 eV either way. Silica's is 9.9 eV against a measured 8.9 (Afanas'ev and Stesmans, 2000)."], "against_photoemission": "This very pair wasn't compared. In the check's Ta₂O₅ on Si, the barrier for holes is 0.53 eV above one group's measured value. This design may miss by another amount.", "this_stack": {"electron_barrier_ev": 0.803, "hole_barrier_ev": 4.133, "r2scan_gap_at_one_k_point_ev": 0.701}, "mean_of_all_stacks": {"electron_barrier_ev": 0.828, "hole_barrier_ev": 4.109, "percent_with_a_gap": 90.0}, "partly_crystallised": false, "strongest_bragg_peak_of_the_cations": 0.253, "mean_atom_of_the_channel_faces": {"bonds_to_insulator_anions": 2.0, "bonds_to_insulator_cations": 0.0, "bonds_along_the_face": 0.0, "share_with_under_four_bonds": 0.0}, "largest_force_left_ev_angstrom": 0.064, "quench_ps": 13.8, "structure_from_learned_potential": {"lattice_angstrom": [[10.88, 0.0, 0.0], [0.0, 10.88, 0.0], [0.0, 0.0, 33.329]], "sites_fractional": [["Si", 0.9694, 0.9904, 0.4163], ["Si", 0.268, 0.277, 0.4108], ["Si", 0.9771, 0.4778, 0.4103], ["Si", 0.2673, 0.7667, 0.4085], ["Si", 0.4711, 0.9723, 0.4025], ["Si", 0.7599, 0.2836, 0.4079], ["Si", 0.4789, 0.484, 0.4077], ["Si", 0.7726, 0.7768, 0.4055], ["Si", 0.1212, 0.3739, 0.3687], ["Si", 0.3686, 0.1295, 0.368], ["Si", 0.1187, 0.8821, 0.3727], ["Si", 0.3728, 0.627, 0.367], ["Si", 0.6231, 0.3841, 0.3657], ["Si", 0.8703, 0.1306, 0.3712], ["Si", 0.624, 0.8737, 0.3649], ["Si", 0.8781, 0.6256, 0.3685], ["Si", 0.9995, 0.2472, 0.3278], ["Si", 0.2447, 0.001, 0.3281], ["Si", 0.0029, 0.7527, 0.3283], ["Si", 0.2464, 0.4994, 0.3272], ["Si", 0.5001, 0.2493, 0.3269], ["Si", 0.7508, 0.0044, 0.3272], ["Si", 0.5, 0.7465, 0.3256], ["Si", 0.7513, 0.506, 0.3262], ["Si", 0.125, 0.125, 0.2856], ["Si", 0.375, 0.375, 0.2856], ["Si", 0.125, 0.625, 0.2856], ["Si", 0.375, 0.875, 0.2856], ["Si", 0.625, 0.125, 0.2856], ["Si", 0.875, 0.375, 0.2856], ["Si", 0.625, 0.625, 0.2856], ["Si", 0.875, 0.875, 0.2856], ["Si", 0.0, 0.0, 0.2448], ["Si", 0.25, 0.25, 0.2448], ["Si", 0.0, 0.5, 0.2448], ["Si", 0.25, 0.75, 0.2448], ["Si", 0.5, 0.0, 0.2448], ["Si", 0.75, 0.25, 0.2448], ["Si", 0.5, 0.5, 0.2448], ["Si", 0.75, 0.75, 0.2448], ["Si", 0.125, 0.375, 0.204], ["Si", 0.375, 0.125, 0.204], ["Si", 0.125, 0.875, 0.204], ["Si", 0.375, 0.625, 0.204], ["Si", 0.625, 0.375, 0.204], ["Si", 0.875, 0.125, 0.204], ["Si", 0.625, 0.875, 0.204], ["Si", 0.875, 0.625, 0.204], ["Si", 0.0, 0.25, 0.1632], ["Si", 0.25, 0.0, 0.1632], ["Si", 0.0, 0.75, 0.1632], ["Si", 0.25, 0.5, 0.1632], ["Si", 0.5, 0.25, 0.1632], ["Si", 0.75, 0.0, 0.1632], ["Si", 0.5, 0.75, 0.1632], ["Si", 0.75, 0.5, 0.1632], ["Si", 0.125, 0.125, 0.1224], ["Si", 0.375, 0.375, 0.1224], ["Si", 0.125, 0.625, 0.1224], ["Si", 0.375, 0.875, 0.1224], ["Si", 0.625, 0.125, 0.1224], ["Si", 0.875, 0.375, 0.1224], ["Si", 0.625, 0.625, 0.1224], ["Si", 0.875, 0.875, 0.1224], ["Si", 0.001, 0.9948, 0.0824], ["Si", 0.2511, 0.2535, 0.0808], ["Si", 0.0023, 0.4934, 0.0814], ["Si", 0.2569, 0.7478, 0.0823], ["Si", 0.499, 0.9993, 0.0812], ["Si", 0.7544, 0.2497, 0.0807], ["Si", 0.5047, 0.4953, 0.08], ["Si", 0.7509, 0.7516, 0.0815], ["Si", 0.1251, 0.3721, 0.0376], ["Si", 0.381, 0.1323, 0.0406], ["Si", 0.1339, 0.8753, 0.0431], ["Si", 0.38, 0.6245, 0.0403], ["Si", 0.6416, 0.3804, 0.0375], ["Si", 0.875, 0.1146, 0.0413], ["Si", 0.623, 0.8739, 0.0401], ["Si", 0.8788, 0.6224, 0.0431], ["Si", 0.0191, 0.2139, 0.001], ["Si", 0.2372, 0.0208, 0.0028], ["Si", 0.0265, 0.7273, 0.0064], ["Si", 0.2326, 0.5257, 0.9999], ["Si", 0.5324, 0.2341, 0.0006], ["Si", 0.7265, 0.0159, 0.9991], ["Si", 0.5245, 0.7277, 0.9985], ["Si", 0.7478, 0.5315, 0.9946], ["O", 0.0651, 0.7671, 0.7597], ["O", 0.5793, 0.1322, 0.8301], ["O", 0.2681, 0.3409, 0.8932], ["Ta", 0.6391, 0.5386, 0.5732], ["O", 0.2541, 0.688, 0.5288], ["Ga", 0.5733, 0.6861, 0.8809], ["Ta", 0.107, 0.3427, 0.8724], ["O", 0.2914, 0.8762, 0.7996], ["O", 0.509, 0.5938, 0.5394], ["O", 0.6939, 0.9668, 0.5883], ["O", 0.0416, 0.5349, 0.449], ["Ga", 0.1224, 0.6705, 0.8846], ["O", 0.8875, 0.7667, 0.5955], ["Ga", 0.983, 0.1195, 0.6779], ["O", 0.3739, 0.3828, 0.4182], ["O", 0.2981, 0.6307, 0.7643], ["O", 0.4413, 0.011, 0.7655], ["Ta", 0.0094, 0.1079, 0.5163], ["Ga", 0.4341, 0.6396, 0.7318], ["O", 0.6109, 0.2853, 0.6802], ["O", 0.5126, 0.276, 0.7573], ["O", 0.3764, 0.4264, 0.8097], ["O", 0.9243, 0.2501, 0.5308], ["O", 0.2042, 0.0867, 0.7391], ["O", 0.5689, 0.4122, 0.6033], ["Ta", 0.4803, 0.9555, 0.7155], ["O", 0.6506, 0.9969, 0.705], ["O", 0.4848, 0.3027, 0.9591], ["O", 0.6435, 0.3862, 0.8163], ["O", 0.3061, 0.4807, 0.9595], ["O", 0.7242, 0.1332, 0.5122], ["O", 0.0566, 0.1671, 0.8854], ["Ta", 0.7527, 0.257, 0.5506], ["O", 0.54, 0.0251, 0.4421], ["Ga", 0.277, 0.2806, 0.5045], ["Ga", 0.258, 0.0792, 0.685], ["O", 0.1295, 0.1178, 0.9886], ["O", 0.9426, 0.6405, 0.6822], ["O", 0.6993, 0.4067, 0.5332], ["O", 0.2209, 0.4434, 0.5018], ["O", 0.6094, 0.6502, 0.8266], ["O", 0.9951, 0.0439, 0.4624], ["Ta", 0.4452, 0.273, 0.5998], ["Ta", 0.0953, 0.9911, 0.8664], ["O", 0.3015, 0.9579, 0.9654], ["Ta", 0.7254, 0.5348, 0.8142], ["O", 0.1282, 0.3591, 0.8177], ["O", 0.8694, 0.8791, 0.4229], ["O", 0.38, 0.3338, 0.6499], ["Ta", 0.5831, 0.1389, 0.885], ["O", 0.4968, 0.779, 0.4917], ["Ga", 0.8861, 0.6591, 0.551], ["O", 0.1247, 0.6258, 0.988], ["O", 0.5088, 0.0251, 0.5219], ["O", 0.2485, 0.9822, 0.8868], ["O", 0.5017, 0.5411, 0.9033], ["O", 0.4521, 0.8467, 0.577], ["O", 0.889, 0.2618, 0.6849], ["O", 0.9402, 0.9479, 0.8935], ["O", 0.9575, 0.6919, 0.9028], ["Ta", 0.6048, 0.6552, 0.4851], ["O", 0.9541, 0.0007, 0.556], ["O", 0.7657, 0.4974, 0.6649], ["O", 0.5034, 0.785, 0.7259], ["Ta", 0.2254, 0.4585, 0.7786], ["O", 0.772, 0.9508, 0.9578], ["O", 0.2833, 0.368, 0.7362], ["O", 0.8191, 0.565, 0.7664], ["Ta", 0.8548, 0.8286, 0.9243], ["O", 0.6427, 0.6547, 0.6151], ["Ta", 0.8085, 0.654, 0.6384], ["O", 0.4688, 0.7803, 0.9571], ["Ta", 0.4456, 0.3233, 0.7034], ["Ta", 0.8087, 0.9257, 0.7011], ["Ga", 0.8981, 0.2066, 0.9118], ["O", 0.4261, 0.0979, 0.6106], ["O", 0.0849, 0.5019, 0.8976], ["O", 0.0974, 0.8171, 0.8459], ["O", 0.8276, 0.542, 0.5883], ["O", 0.1659, 0.1531, 0.5256], ["O", 0.7597, 0.7985, 0.6627], ["Ta", 0.4883, 0.2901, 0.811], ["Ta", 0.9476, 0.6489, 0.7377], ["O", 0.3702, 0.8728, 0.4187], ["O", 0.6331, 0.628, 0.9872], ["O", 0.7135, 0.7544, 0.9042], ["O", 0.3395, 0.3049, 0.5604], ["O", 0.1162, 0.0486, 0.8149], ["O", 0.7303, 0.6562, 0.5273], ["Ta", 0.1562, 0.5954, 0.4917], ["O", 0.2169, 0.2322, 0.453], ["O", 0.9451, 0.7937, 0.9721], ["O", 0.5342, 0.5346, 0.4511], ["O", 0.2362, 0.749, 0.915], ["O", 0.6735, 0.2382, 0.4445], ["O", 0.8408, 0.796, 0.7373], ["O", 0.1859, 0.6053, 0.8325], ["O", 0.8846, 0.9978, 0.6489], ["O", 0.4123, 0.1456, 0.699], ["Ta", 0.3641, 0.8658, 0.9183], ["O", 0.7093, 0.7194, 0.4461], ["O", 0.9266, 0.3528, 0.8855], ["O", 0.8672, 0.3797, 0.4235], ["O", 0.3396, 0.1854, 0.8149], ["O", 0.5919, 0.1985, 0.5721], ["O", 0.225, 0.6974, 0.449], ["O", 0.4449, 0.2487, 0.4898], ["Ga", 0.8575, 0.9383, 0.5975], ["O", 0.629, 0.1261, 0.9862], ["Ta", 0.7602, 0.3295, 0.6576], ["Ta", 0.5711, 0.1428, 0.4812], ["Ga", 0.4031, 0.7409, 0.5385], ["O", 0.4901, 0.0206, 0.9087], ["O", 0.9256, 0.0328, 0.7218], ["Ta", 0.4116, 0.4075, 0.9203], ["O", 0.0146, 0.6374, 0.5211], ["O", 0.801, 0.2668, 0.6066], ["O", 0.9451, 0.2516, 0.9612], ["O", 0.0728, 0.5293, 0.7554], ["O", 0.8157, 0.5029, 0.9526], ["O", 0.3405, 0.929, 0.6841], ["O", 0.5005, 0.2939, 0.8805], ["O", 0.4538, 0.7977, 0.876], ["Ga", 0.9046, 0.5201, 0.9063], ["Ta", 0.1849, 0.7459, 0.7987], ["O", 0.7474, 0.1475, 0.9013], ["Ta", 0.5304, 0.9996, 0.576], ["Ta", 0.2761, 0.0522, 0.7866], ["O", 0.8217, 0.5445, 0.8576], ["O", 0.4836, 0.4973, 0.7129], ["O", 0.1316, 0.1323, 0.6566]]}, "structure_after_r2scan": {"lattice_angstrom": [[10.88, 0.0, 0.0], [0.0, 10.88, 0.0], [0.0, 0.0, 33.329]], "sites_fractional": [["Si", 0.9701, 0.989, 0.4146], ["Si", 0.269, 0.2751, 0.4094], ["Si", 0.9785, 0.4761, 0.409], ["Si", 0.2685, 0.7656, 0.4075], ["Si", 0.472, 0.9702, 0.4018], ["Si", 0.7617, 0.2829, 0.4069], ["Si", 0.4781, 0.4824, 0.4061], ["Si", 0.7731, 0.7771, 0.4041], ["Si", 0.1219, 0.3727, 0.3681], ["Si", 0.3706, 0.1282, 0.3678], ["Si", 0.1197, 0.8816, 0.3726], ["Si", 0.3728, 0.6265, 0.3664], ["Si", 0.6238, 0.3831, 0.3653], ["Si", 0.871, 0.1299, 0.3708], ["Si", 0.6241, 0.8733, 0.3643], ["Si", 0.8788, 0.6251, 0.3683], ["Si", 0.9994, 0.2471, 0.3272], ["Si", 0.2455, 0.0007, 0.3278], ["Si", 0.0031, 0.753, 0.3279], ["Si", 0.2466, 0.4988, 0.3266], ["Si", 0.5003, 0.249, 0.3265], ["Si", 0.7513, 0.0042, 0.3267], ["Si", 0.4999, 0.7462, 0.3251], ["Si", 0.7516, 0.5058, 0.3259], ["Si", 0.125, 0.125, 0.2856], ["Si", 0.375, 0.375, 0.2856], ["Si", 0.125, 0.625, 0.2856], ["Si", 0.375, 0.875, 0.2856], ["Si", 0.625, 0.125, 0.2856], ["Si", 0.875, 0.375, 0.2856], ["Si", 0.625, 0.625, 0.2856], ["Si", 0.875, 0.875, 0.2856], ["Si", 0.0, 0.0, 0.2448], ["Si", 0.25, 0.25, 0.2448], ["Si", 0.0, 0.5, 0.2448], ["Si", 0.25, 0.75, 0.2448], ["Si", 0.5, 0.0, 0.2448], ["Si", 0.75, 0.25, 0.2448], ["Si", 0.5, 0.5, 0.2448], ["Si", 0.75, 0.75, 0.2448], ["Si", 0.125, 0.375, 0.204], ["Si", 0.375, 0.125, 0.204], ["Si", 0.125, 0.875, 0.204], ["Si", 0.375, 0.625, 0.204], ["Si", 0.625, 0.375, 0.204], ["Si", 0.875, 0.125, 0.204], ["Si", 0.625, 0.875, 0.204], ["Si", 0.875, 0.625, 0.204], ["Si", 0.0, 0.25, 0.1632], ["Si", 0.25, 0.0, 0.1632], ["Si", 0.0, 0.75, 0.1632], ["Si", 0.25, 0.5, 0.1632], ["Si", 0.5, 0.25, 0.1632], ["Si", 0.75, 0.0, 0.1632], ["Si", 0.5, 0.75, 0.1632], ["Si", 0.75, 0.5, 0.1632], ["Si", 0.125, 0.125, 0.1224], ["Si", 0.375, 0.375, 0.1224], ["Si", 0.125, 0.625, 0.1224], ["Si", 0.375, 0.875, 0.1224], ["Si", 0.625, 0.125, 0.1224], ["Si", 0.875, 0.375, 0.1224], ["Si", 0.625, 0.625, 0.1224], ["Si", 0.875, 0.875, 0.1224], ["Si", 0.9994, 0.9956, 0.0823], ["Si", 0.2509, 0.253, 0.0808], ["Si", 0.0007, 0.4943, 0.0815], ["Si", 0.2551, 0.7489, 0.0823], ["Si", 0.4983, 0.9997, 0.0813], ["Si", 0.7533, 0.2498, 0.0804], ["Si", 0.5037, 0.4958, 0.0801], ["Si", 0.7501, 0.7515, 0.0815], ["Si", 0.1224, 0.371, 0.038], ["Si", 0.3784, 0.13, 0.0401], ["Si", 0.1304, 0.8745, 0.0429], ["Si", 0.3775, 0.6243, 0.0404], ["Si", 0.6384, 0.3799, 0.037], ["Si", 0.8728, 0.1144, 0.0406], ["Si", 0.6205, 0.8726, 0.0401], ["Si", 0.876, 0.622, 0.0426], ["Si", 0.0185, 0.2137, 0.001], ["Si", 0.2331, 0.0192, 0.0029], ["Si", 0.0237, 0.7265, 0.0061], ["Si", 0.2281, 0.5252, 0.0012], ["Si", 0.5301, 0.2314, 0.0007], ["Si", 0.7235, 0.0139, 0.9992], ["Si", 0.5213, 0.7265, 0.9988], ["Si", 0.7435, 0.5307, 0.9948], ["O", 0.0596, 0.7674, 0.7581], ["O", 0.5742, 0.1314, 0.8328], ["O", 0.2606, 0.3366, 0.8945], ["Ta", 0.6404, 0.5334, 0.5719], ["O", 0.2572, 0.6846, 0.5279], ["Ga", 0.5656, 0.6831, 0.8811], ["Ta", 0.1014, 0.3381, 0.8726], ["O", 0.2858, 0.8722, 0.7975], ["O", 0.5116, 0.591, 0.5389], ["O", 0.6985, 0.9628, 0.5869], ["O", 0.0457, 0.5294, 0.4481], ["Ga", 0.1168, 0.6671, 0.8837], ["O", 0.8903, 0.7607, 0.5937], ["Ga", 0.9857, 0.1123, 0.6772], ["O", 0.374, 0.3817, 0.4178], ["O", 0.2974, 0.628, 0.764], ["O", 0.4389, 0.0095, 0.7662], ["Ta", 0.0139, 0.1027, 0.5152], ["Ga", 0.4367, 0.638, 0.7335], ["O", 0.6108, 0.2874, 0.6811], ["O", 0.5085, 0.2734, 0.7579], ["O", 0.3751, 0.4245, 0.8103], ["O", 0.9263, 0.2437, 0.5306], ["O", 0.2064, 0.0885, 0.7386], ["O", 0.5657, 0.4093, 0.6019], ["Ta", 0.4808, 0.9548, 0.7166], ["O", 0.6514, 0.9937, 0.7048], ["O", 0.4835, 0.2945, 0.9573], ["O", 0.641, 0.3817, 0.8157], ["O", 0.302, 0.4777, 0.9605], ["O", 0.7242, 0.1289, 0.5123], ["O", 0.0467, 0.1628, 0.8839], ["Ta", 0.7569, 0.2495, 0.551], ["O", 0.5424, 0.0211, 0.4418], ["Ga", 0.279, 0.2766, 0.5028], ["Ga", 0.2627, 0.0775, 0.6845], ["O", 0.1276, 0.1171, 0.9874], ["O", 0.9441, 0.6383, 0.6813], ["O", 0.7028, 0.3995, 0.5339], ["O", 0.2257, 0.4399, 0.5014], ["O", 0.6039, 0.6439, 0.8269], ["O", 0.9965, 0.0427, 0.461], ["Ta", 0.4454, 0.2679, 0.6002], ["Ta", 0.0859, 0.9874, 0.8657], ["O", 0.2926, 0.9542, 0.9644], ["Ta", 0.7218, 0.5314, 0.8139], ["O", 0.1255, 0.3563, 0.8177], ["O", 0.8686, 0.8794, 0.4222], ["O", 0.3794, 0.3297, 0.6506], ["Ta", 0.5741, 0.1413, 0.888], ["O", 0.4972, 0.7763, 0.4905], ["Ga", 0.888, 0.6525, 0.5489], ["O", 0.1216, 0.6246, 0.9873], ["O", 0.51, 0.025, 0.522], ["O", 0.2383, 0.9764, 0.8859], ["O", 0.4926, 0.5385, 0.9028], ["O", 0.4566, 0.8429, 0.5759], ["O", 0.8906, 0.2529, 0.686], ["O", 0.9326, 0.9409, 0.8921], ["O", 0.9522, 0.6881, 0.9017], ["Ta", 0.6063, 0.6532, 0.4831], ["O", 0.9581, 0.9943, 0.5546], ["O", 0.7749, 0.4896, 0.6633], ["O", 0.5034, 0.7841, 0.7272], ["Ta", 0.2244, 0.4574, 0.7803], ["O", 0.7666, 0.9472, 0.9574], ["O", 0.2837, 0.3698, 0.7367], ["O", 0.8167, 0.5635, 0.766], ["Ta", 0.8478, 0.8242, 0.9243], ["O", 0.6466, 0.6448, 0.6155], ["Ta", 0.8127, 0.6483, 0.6366], ["O", 0.464, 0.778, 0.9569], ["Ta", 0.445, 0.3235, 0.7043], ["Ta", 0.8078, 0.9202, 0.6995], ["Ga", 0.8916, 0.2067, 0.9127], ["O", 0.4281, 0.0923, 0.6108], ["O", 0.0801, 0.4991, 0.896], ["O", 0.0916, 0.8115, 0.8443], ["O", 0.8318, 0.5377, 0.5872], ["O", 0.17, 0.1491, 0.5247], ["O", 0.7644, 0.7966, 0.6597], ["Ta", 0.4867, 0.2859, 0.8124], ["Ta", 0.9452, 0.6449, 0.737], ["O", 0.3716, 0.8711, 0.4185], ["O", 0.6301, 0.6282, 0.986], ["O", 0.7077, 0.7477, 0.9038], ["O", 0.3424, 0.2986, 0.5602], ["O", 0.1107, 0.044, 0.8139], ["O", 0.7317, 0.648, 0.5262], ["Ta", 0.1594, 0.5911, 0.4903], ["O", 0.2182, 0.2293, 0.4519], ["O", 0.9448, 0.7922, 0.9706], ["O", 0.535, 0.5329, 0.4497], ["O", 0.233, 0.7441, 0.9133], ["O", 0.6769, 0.2371, 0.4444], ["O", 0.8354, 0.7905, 0.7356], ["O", 0.1841, 0.6009, 0.8308], ["O", 0.8885, 0.9931, 0.6474], ["O", 0.4161, 0.1432, 0.6987], ["Ta", 0.3588, 0.8629, 0.9186], ["O", 0.7104, 0.7207, 0.4453], ["O", 0.9212, 0.351, 0.8856], ["O", 0.8683, 0.3791, 0.4229], ["O", 0.3353, 0.1832, 0.8149], ["O", 0.5942, 0.1938, 0.5732], ["O", 0.2273, 0.6948, 0.4481], ["O", 0.4463, 0.2458, 0.4889], ["Ga", 0.8621, 0.9322, 0.596], ["O", 0.6265, 0.124, 0.9853], ["Ta", 0.7634, 0.3218, 0.6585], ["Ta", 0.573, 0.141, 0.4798], ["Ga", 0.4058, 0.7384, 0.5371], ["O", 0.4788, 0.0199, 0.9088], ["O", 0.9282, 0.0229, 0.7204], ["Ta", 0.4045, 0.4055, 0.9213], ["O", 0.0189, 0.6352, 0.5201], ["O", 0.802, 0.2599, 0.6075], ["O", 0.9493, 0.2547, 0.9603], ["O", 0.0729, 0.5304, 0.7557], ["O", 0.8082, 0.5003, 0.9519], ["O", 0.343, 0.9263, 0.6847], ["O", 0.4912, 0.2954, 0.879], ["O", 0.4502, 0.7984, 0.8753], ["Ga", 0.8997, 0.5179, 0.9063], ["Ta", 0.1787, 0.7427, 0.7974], ["O", 0.7398, 0.151, 0.9024], ["Ta", 0.5339, 0.9966, 0.5754], ["Ta", 0.2712, 0.0502, 0.7867], ["O", 0.8196, 0.5405, 0.8566], ["O", 0.4848, 0.4971, 0.7129], ["O", 0.1345, 0.1256, 0.6561]]}, "definitions": "The barrier for holes is the channel's valence edge less the insulator's, and that for electrons is the insulator's conduction edge less the channel's. By our own rule, the glass's valence edge passes over one filled level for every 20 anions, which in oxides usually puts it 0.2 to 0.7 eV under the highest, and with nitrogen can put it further. Its conduction edge passes over up to as many empty levels that are spread over fewer than ten atoms.", "run_times": ["r²SCAN and HSE06 on the channel's crystal in our DFT code (8 atoms): 26 s on 16 vCPUs (Intel Xeon).", "melt, quench and vibrations of the glass with PET-MAD, 6 runs (96 atoms): 1,334 to 1,470 s each on 4 vCPUs (AMD EPYC).", "r²SCAN relaxation of the glass in our DFT code, 6 runs (96 atoms): 262 to 1,346 s each on 16 vCPUs (Intel Xeon).", "levels of the glass in our DFT code, once with HSE06 and twice with dielectric-dependent PBE0, 6 runs (96 atoms): 199 to 404 s each on 16 vCPUs (AMD EPYC).", "melt and quench of the insulator on the channel with PET-MAD, 10 runs (219 atoms): 536 to 1,409 s each on 16 vCPUs (AMD EPYC, Intel Xeon).", "r²SCAN relaxation of the stack in our DFT code, 10 runs (219 atoms): 137 to 430 s each on 16 vCPUs (AMD EPYC, Intel Xeon)."]}